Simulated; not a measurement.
{"formula": "BiInSe3", "space_group": "R3m", "property": "shifts of the vibrations at Γ with pressure", "method": {"name": "harmonic modes at Γ, from force constants by displacements in r²SCAN+rVV10, in cells with 2% less and more volume, with the shape and atoms relaxed", "program": "The DFT code, with our own scripts for the modes and their slopes", "known_error": "In our tests on 14 insulators without moments, half of 62 measured slopes, all under 10 cm⁻¹ per GPa, were met within 0.4, and nine in ten within 1.1."}, "notes": ["A Grüneisen parameter is −d ln ν/d ln V, and a slope is that times the frequency over the bulk modulus, both at zero pressure and 0 K.", "Under 50 cm⁻¹ neither a Grüneisen parameter nor a slope counts as a value, since a small error in the forces can change them much.", "In our tests, two codes' Grüneisen parameters differed by up to 0.15 for lines above 170 cm⁻¹, and mostly by up to 0.4 for those from 90 to 150, and none under 90 was compared. For a line near 90 cm⁻¹ that pressure softens fast, they were −5.9 and −4.4.", "Polar modes are taken at their transverse frequencies.", "The vibrations are calculated without spin–orbit coupling, which can shift them with such heavy atoms.", "The remaining notes are on the crystal's structure and ground state.", "The ground state's two gaps alone don't show whether spin–orbit coupling has inverted the bands.", "Without spin–orbit coupling, the gap in r²SCAN+rVV10 of a compound of Pb, Bi or Po can be far wider than the real one, as it is in PbTe and Bi₂Te₃.", "With spin–orbit coupling a gap in r²SCAN+rVV10 is usually too narrow, unless the bands are inverted, so it needn't be nearer the real one than the gap without."], "values": {"highest_mode_slope_cm-1_per_GPa": 2.7, "highest_mode_gruneisen_parameter": 0.43, "least_gruneisen_parameter_of_modes_from_50_cm-1": 0.24, "modes": [{"frequency_cm-1": 39, "symmetry": "E", "allowed_in": "Raman and infrared", "gruneisen_parameter": null, "slope_cm-1_per_GPa": null, "kinetic_energy_and_motion": "In 37%, Se 34%, Bi 29%"}, {"frequency_cm-1": 76, "symmetry": "E", "allowed_in": "Raman and infrared", "gruneisen_parameter": 2.8, "slope_cm-1_per_GPa": 6.8, "kinetic_energy_and_motion": "Se 74%, Bi 23%; stretches Bi–Se"}, {"frequency_cm-1": 80, "symmetry": "A1", "allowed_in": "Raman and infrared", "gruneisen_parameter": 1.6, "slope_cm-1_per_GPa": 4.1, "kinetic_energy_and_motion": "Se 44%, Bi 31%, In 26%"}, {"frequency_cm-1": 139, "symmetry": "E", "allowed_in": "Raman and infrared", "gruneisen_parameter": 0.5, "slope_cm-1_per_GPa": 2.4, "kinetic_energy_and_motion": "Se 89%; stretches Bi–Se"}, {"frequency_cm-1": 155, "symmetry": "A1", "allowed_in": "Raman and infrared", "gruneisen_parameter": 0.4, "slope_cm-1_per_GPa": 1.8, "kinetic_energy_and_motion": "Se 87%; stretches In–Se and Bi–Se"}, {"frequency_cm-1": 162, "symmetry": "E", "allowed_in": "Raman and infrared", "gruneisen_parameter": 0.7, "slope_cm-1_per_GPa": 3.5, "kinetic_energy_and_motion": "Se 61%, In 39%; stretches In–Se"}, {"frequency_cm-1": 183, "symmetry": "A1", "allowed_in": "Raman and infrared", "gruneisen_parameter": 0.24, "slope_cm-1_per_GPa": 1.4, "kinetic_energy_and_motion": "Se 67%, In 22%"}, {"frequency_cm-1": 195, "symmetry": "A1", "allowed_in": "Raman and infrared", "gruneisen_parameter": 0.43, "slope_cm-1_per_GPa": 2.7, "kinetic_energy_and_motion": "Se 61%, In 21%, Bi 19%; stretches Bi–Se and In–Se"}], "bulk_modulus_GPa": 31, "percent_change_of_axes_for_1_percent_of_volume": {"a": 0.15, "c": 0.7}}, "structure": {"cell": {"a": 4.046, "c": 28.743}, "sites": [["Bi", "3a", 0, 0, 0], ["In", "3a", 0, 0, 0.2021], ["Se", "3a", 0, 0, 0.3886], ["Se", "3a", 0, 0, 0.5968], ["Se", "3a", 0, 0, 0.8232]], "relaxed_in": "r²SCAN+rVV10", "starting_structure": "a calculated one from the Materials Project"}, "ground_state": {"method": "r²SCAN+rVV10", "program": "dft", "energy_above_hull_meV_per_atom": 4, "magnetic_order": "none"}, "notes_on_the_results": {"notes": ["A separate calculation of its harmonic spectrum, by frozen waves, found no imaginary mode at its own wavevectors."]}, "run_times": {"this_property": ["r²SCAN+rVV10 relaxation in a fixed cell, 7 runs (5 atoms, 392 k-points): from 6 s (1 step) to 14 s (5 steps) on 16 vCPUs (AMD EPYC), summing to 70 s.", "r²SCAN+rVV10 finite-difference Γ-point phonons with their ground state, 4 runs (5 atoms): from 20 s (200 k-points) to 75 s (722 k-points) on 16 vCPUs (AMD EPYC), summing to 3.7 min.", "Together these used 77 vCPU-minutes."]}}